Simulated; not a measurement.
{"formula": "NiB4O7", "space_group": "Cmcm", "property": "phonon spectrum", "method": {"name": "harmonic phonons by finite displacements in r²SCAN+U", "program": "The DFT code for the forces and phonopy 4.13 for the interpolation, with our own scripts for the force constants and sums", "known_error": "In our tests of r²SCAN on magnetic insulators, mostly with a U, the highest optical frequency at Γ, without any longitudinal shift, was typically 1% from the measured one and at worst 35% (17 crystals), and the entropy, which lacks the spins' part, up to 22% too low (4)."}, "notes": ["The force constants are from frozen waves at 12 distinct wavevectors, on a superlattice that is at least 12 Å across.", "Its magnetic state has less symmetry than its space group, as has any distortion that comes with it, which can split modes, and where it makes two kinds of one named point, the softer is listed.", "The LO–TO splitting is from Born charges and ε∞ found by perturbation theory with PBEsol+U, on the crystal as relaxed in PBEsol+U, with a U of 6.2 eV on Ni, so the longitudinal modes and the highest frequency are less sure than the rest.", "The optical frequencies at Γ are without the shift of the longitudinal modes.", "The sums over the modes are given whether or not the crystal survives to each temperature, and leave out anharmonicity, thermal expansion and the spins' part.", "An instability between the calculated wavevectors could be missed, as could a weak one to a uniform strain.", "The Debye temperature is that of a Debye spectrum with the same mean frequency, and can lie far from the usual one, which rests on the sound waves.", "The dispersion's lines are in the reciprocal axes of the conventional cell, and run from Γ up to the wave that doubles the primitive cell. A point with * is interpolated, which is least sure for the lowest branches, and can make a real mode imaginary. At ζ = 0 the longitudinal modes have their shift for that direction. The moments make some equivalent directions unlike. Each line is only one of those, and its indices don't say which.", "Wavevectors q are in the reciprocal axes of the conventional cell.", "The remaining notes are on the crystal's structure and ground state.", "In our tests on oxides of divalent Mn or Ni, the gap in r²SCAN with a U was mostly too narrow, by up to 1.8 eV.", "r²SCAN+U can choose the wrong magnetic order, or give one to a crystal that really has none."], "caution": "The crystal's structure or ground state is in some doubt; see the notes after the results.", "values": {"has_imaginary_modes": false, "highest_frequency_cm-1": 1320, "optical_frequencies_at_gamma_cm-1": [160, 180, 201, 204, 210, 282, 287, 289, 294, 313, 351, 351, 374, 377, 410, 429, 458, 462, 466, 477, 491, 500, 509, 519, 546, 550, 555, 558, 579, 584, 636, 638, 659, 659, 662, 681, 704, 714, 722, 723, 728, 733, 750, 757, 778, 786, 818, 838, 883, 896, 928, 930, 966, 974, 994, 1004, 1032, 1041, 1059, 1074, 1084, 1096, 1107, 1113, 1131, 1136, 1151, 1182, 1182], "highest_longitudinal_frequency_at_gamma_cm-1": 1320, "frequencies_at_zone_boundary_cm-1": {"q = (1/2, 1/2, 0)": [152, 159, 162, 164, 178, 195, 216, 254, 263, 264, 289, 300, 309, 327, 345, 350, 351, 358, 413, 424, 476, 481, 482, 485, 494, 522, 522, 537, 546, 583, 583, 586, 599, 614, 623, 632, 655, 657, 668, 690, 715, 719, 739, 741, 742, 765, 779, 804, 821, 850, 860, 879, 916, 928, 950, 956, 973, 999, 1002, 1036, 1038, 1056, 1070, 1080, 1094, 1103, 1126, 1131, 1134, 1148, 1247, 1294], "q = (1, 0, 0)": [154, 161, 177, 180, 186, 208, 218, 226, 246, 284, 292, 295, 326, 327, 329, 334, 352, 397, 431, 432, 453, 457, 474, 512, 523, 532, 537, 541, 549, 555, 578, 580, 591, 602, 607, 607, 624, 641, 686, 704, 709, 714, 717, 721, 725, 774, 784, 818, 846, 868, 868, 871, 903, 968, 981, 991, 995, 995, 1011, 1013, 1025, 1025, 1033, 1101, 1125, 1126, 1131, 1132, 1134, 1151, 1205, 1278], "q = (0, 0, 1/2)": [158, 158, 193, 193, 233, 233, 250, 250, 251, 251, 255, 255, 301, 301, 391, 391, 412, 412, 434, 434, 457, 457, 471, 471, 511, 511, 520, 520, 570, 570, 595, 595, 630, 630, 661, 661, 664, 664, 679, 679, 720, 720, 735, 735, 755, 755, 798, 798, 816, 816, 848, 848, 882, 882, 936, 936, 967, 967, 1028, 1028, 1073, 1073, 1098, 1098, 1112, 1112, 1130, 1130, 1142, 1142, 1224, 1224], "q = (1, 0, 1/2)": [167, 167, 190, 190, 235, 235, 244, 244, 248, 248, 316, 316, 326, 326, 370, 370, 400, 400, 438, 438, 440, 440, 481, 481, 487, 487, 549, 549, 556, 556, 579, 579, 620, 620, 637, 637, 659, 660, 689, 689, 690, 690, 718, 718, 770, 770, 823, 823, 849, 849, 855, 855, 915, 915, 944, 944, 980, 980, 995, 995, 1020, 1020, 1064, 1064, 1119, 1119, 1168, 1168, 1188, 1188, 1205, 1205], "q = (1/2, 1/2, 1/2)": [172, 172, 204, 204, 234, 234, 252, 252, 255, 255, 268, 268, 318, 318, 342, 342, 397, 397, 434, 434, 478, 478, 496, 496, 500, 500, 522, 522, 542, 542, 608, 608, 639, 639, 646, 646, 659, 659, 673, 673, 700, 700, 735, 735, 768, 768, 781, 781, 829, 829, 866, 866, 921, 921, 946, 946, 968, 968, 1020, 1020, 1035, 1035, 1078, 1078, 1094, 1094, 1100, 1100, 1183, 1183, 1251, 1251]}, "dispersion_cm-1": {"(ζ, 0, 0)": {"ζ = 0": [0, 0, 0, 160, 180, 201, 204, 210, 282, 287, 294, 305, 313, 351, 351, 374, 377, 409, 429, 462, 463, 466, 477, 491, 500, 509, 520, 546, 550, 555, 558, 579, 584, 636, 638, 659, 659, 662, 696, 704, 714, 722, 728, 732, 733, 750, 757, 778, 786, 818, 844, 896, 928, 930, 966, 974, 994, 1004, 1032, 1041, 1057, 1074, 1084, 1087, 1096, 1107, 1113, 1131, 1136, 1151, 1182, 1242], "ζ = 1/2*": [86, 97, 160, 180, 186, 200, 204, 206, 273, 284, 289, 292, 319, 327, 345, 352, 379, 380, 446, 460, 460, 463, 470, 509, 511, 514, 538, 539, 542, 543, 580, 592, 594, 596, 631, 633, 636, 655, 663, 708, 712, 714, 724, 726, 734, 776, 784, 803, 813, 824, 854, 894, 915, 954, 970, 975, 993, 1001, 1016, 1028, 1031, 1053, 1068, 1094, 1115, 1117, 1120, 1131, 1133, 1160, 1186, 1265], "ζ = 1": [154, 161, 177, 180, 186, 208, 218, 226, 246, 284, 292, 295, 326, 327, 329, 334, 352, 397, 431, 432, 453, 457, 474, 512, 523, 532, 537, 541, 549, 555, 578, 580, 591, 602, 607, 607, 624, 641, 686, 704, 709, 714, 717, 721, 725, 774, 784, 818, 846, 868, 868, 871, 903, 968, 981, 991, 995, 995, 1011, 1013, 1025, 1025, 1033, 1101, 1125, 1126, 1131, 1132, 1134, 1151, 1205, 1278]}, "(0, ζ, 0)": {"ζ = 0": [0, 0, 0, 160, 180, 201, 204, 227, 282, 287, 289, 294, 313, 351, 351, 374, 377, 410, 429, 458, 462, 466, 477, 491, 500, 509, 519, 547, 550, 555, 558, 579, 584, 636, 638, 659, 659, 662, 681, 704, 714, 722, 723, 728, 750, 757, 763, 778, 818, 838, 857, 883, 896, 928, 930, 966, 974, 994, 1004, 1032, 1041, 1059, 1084, 1087, 1100, 1107, 1113, 1136, 1151, 1182, 1182, 1320], "ζ = 1/2*": [146, 147, 172, 179, 192, 194, 198, 235, 267, 274, 291, 297, 312, 338, 342, 344, 349, 364, 412, 443, 445, 458, 467, 507, 511, 523, 527, 546, 568, 574, 584, 591, 595, 610, 615, 619, 637, 650, 682, 712, 714, 722, 729, 740, 743, 752, 771, 822, 832, 834, 871, 882, 921, 928, 935, 950, 973, 999, 1002, 1042, 1049, 1055, 1067, 1076, 1084, 1103, 1118, 1121, 1134, 1186, 1220, 1307], "ζ = 1": [154, 161, 177, 180, 186, 208, 218, 226, 246, 284, 292, 295, 326, 327, 329, 334, 352, 397, 431, 432, 453, 457, 474, 512, 523, 532, 537, 541, 549, 555, 578, 580, 591, 602, 607, 607, 624, 641, 686, 704, 709, 714, 717, 721, 725, 774, 784, 818, 846, 868, 868, 871, 903, 968, 981, 991, 995, 995, 1011, 1013, 1025, 1025, 1033, 1101, 1125, 1126, 1131, 1132, 1134, 1151, 1205, 1278]}, "(0, 0, ζ)": {"ζ = 0": [0, 0, 0, 160, 180, 201, 204, 210, 287, 289, 291, 304, 313, 351, 351, 374, 377, 409, 429, 458, 462, 466, 477, 491, 500, 509, 519, 546, 550, 555, 558, 584, 587, 638, 651, 659, 659, 662, 681, 704, 722, 723, 728, 733, 750, 757, 778, 786, 793, 818, 838, 883, 896, 928, 930, 966, 974, 994, 1020, 1032, 1059, 1074, 1084, 1096, 1107, 1113, 1131, 1136, 1151, 1182, 1182, 1229], "ζ = 1/4*": [99, 100, 168, 176, 183, 218, 221, 227, 257, 274, 283, 295, 304, 333, 344, 386, 419, 422, 435, 446, 449, 449, 467, 483, 497, 528, 528, 534, 541, 561, 585, 589, 616, 639, 640, 661, 665, 671, 674, 703, 708, 723, 728, 745, 746, 752, 789, 792, 801, 823, 846, 868, 876, 928, 932, 935, 968, 980, 1037, 1042, 1064, 1065, 1073, 1094, 1113, 1114, 1117, 1147, 1163, 1163, 1185, 1236], "ζ = 1/2": [158, 158, 193, 193, 233, 233, 250, 250, 251, 251, 255, 255, 301, 301, 391, 391, 412, 412, 434, 434, 457, 457, 471, 471, 511, 511, 520, 520, 570, 570, 595, 595, 630, 630, 661, 661, 664, 664, 679, 679, 720, 720, 735, 735, 755, 755, 798, 798, 816, 816, 848, 848, 882, 882, 936, 936, 967, 967, 1028, 1028, 1073, 1073, 1098, 1098, 1112, 1112, 1130, 1130, 1142, 1142, 1224, 1224]}}, "density_of_states": {"bin_width_cm-1": 100, "percent_of_modes": [0, 6, 10, 8, 9, 11, 11, 10, 7, 8, 9, 7, 3, 0]}, "mean_frequency_cm-1": 663, "mean_frequency_by_element_cm-1": {"Ni": 234, "B": 841, "O": 622}, "debye_temperature_of_the_mean_frequency_K": 1271, "widest_gap_cm-1": 0, "zero_point_energy_meV_per_atom": 123.2, "vibrational_free_energy_meV_per_atom": {"50 K": 123, "100 K": 123, "200 K": 120, "298 K": 114, "600 K": 69, "1000 K": -37}, "vibrational_entropy_J_per_K_mol_atoms": {"50 K": 0.1, "100 K": 1.0, "200 K": 4.3, "298 K": 8.3, "600 K": 19.7, "1000 K": 30.7}, "isochoric_heat_capacity_J_per_K_mol_atoms": {"50 K": 0.5, "100 K": 2.5, "200 K": 7.7, "298 K": 12.3, "600 K": 19.8, "1000 K": 22.8}, "isochoric_specific_heat_at_298_K_J_per_g_K": 0.689, "mean_on_site_force_constant_N_per_m": {"Ni": 229, "B": 500, "O": 433}, "rms_displacement_along_one_axis_at_298_K_Å": {"Ni": 0.059, "B": 0.056, "O": 0.058}, "rms_displacement_along_one_axis_at_0_K_Å": {"Ni": 0.037, "B": 0.048, "O": 0.047}, "rms_displacement_by_axis_at_298_K_Å": {"Ni": {"a": 0.056, "b": 0.067, "c": 0.052}, "B": {"a": 0.056, "b": 0.057, "c": 0.056}, "O": {"a": 0.059, "b": 0.06, "c": 0.056}}}, "structure": {"cell": {"a": 10.855, "b": 6.361, "c": 5.181}, "sites": [["Ni", "4c", 0, 0.2431, 0.25], ["B", "8e", 0.2017, 0, 0], ["B", "8g", 0.1159, 0.6847, 0.25], ["O", "4c", 0, 0.5675, 0.25], ["O", "8g", 0.2221, 0.5227, 0.25], ["O", "16h", 0.1266, 0.1859, 0.5229]], "relaxed_in": "r²SCAN+U (U = 2.4 eV on Ni)", "starting_structure": "a calculated one from the Materials Project"}, "ground_state": {"method": "r²SCAN+U", "program": "dft", "energy_above_hull_meV_per_atom": 5, "magnetic_order": "antiferromagnetic"}, "notes_on_the_results": {"notes": ["The zone's boundary is listed only where a wave doubles the cell. The softest mode there has 67% of its kinetic energy on Ni and 24% on O. Ni moves furthest.", "The spectrum has no gap wider than 6 cm⁻¹.", "The forces are those of its calculated antiferromagnetic order at 0 K.", "The remaining notes are on the crystal's structure and ground state.", "The crystal lies 5 meV per atom above another structure of this formula, one from OQMD in space group P6_522."]}, "run_times": {"this_property": ["r²SCAN+U single point, 474 runs (spin-polarised): from 17 s (48 atoms, 32 k-points) to 90 s (96 atoms, 16 k-points) on 16 vCPUs, summing to 5.6 h.", "PBEsol+U single point, 2 runs (48 atoms, spin-polarised): 10 s (32 k-points) and 30 s (108 k-points) on 16 vCPUs (AMD EPYC).", "PBEsol+U relaxation (48 atoms, 32 k-points, spin-polarised, 5 steps): 18 s on 16 vCPUs (AMD EPYC).", "PBEsol+U single point with band energies, 3 runs (48 atoms, 108 k-points, spin-polarised): from 40 s (bands at 60 k-points) to 69 s (bands at 146 k-points) on 16 vCPUs (AMD EPYC), summing to 2.5 min.", "PBEsol+U DFPT permittivity and Born charges with their ground state (48 atoms, 32 k-points, spin-polarised): 9.5 min on 16 vCPUs (AMD EPYC).", "phonopy, phonon spectrum and thermal properties from given force constants (24 atoms): 17 s on 4 vCPUs (AMD EPYC).", "phonopy, phonon density of states from given force constants (24 atoms): 8 s on 4 vCPUs (AMD EPYC).", "phonopy, phonon dispersion from given force constants (24 atoms): 1 s on 4 vCPUs (AMD EPYC).", "Together these used 93 vCPU-hours."]}}